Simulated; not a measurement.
{"formula": "Cu2ZrTeSe2", "space_group": "C2/m", "property": "relaxed structure and formation energy", "method": {"name": "r²SCAN", "program": "dft", "known_error": "On compounds other than oxides and halides in our tests, it missed measured formation enthalpies by 0.06 eV per atom and volumes by 1.6% on average. Its competing phases and elements may have used any of our builds. Put on one zero, their energies agreed within 0.13 meV per atom in nine of ten, but about one magnetic run in fifty ended in another state."}, "notes": ["A learned potential took the relaxation's first steps, and DFT finished it. No distortion of lower symmetry was looked for, except any that an order of spins or orbitals brings, so the crystal may be unstable against one.", "The values with spin–orbit coupling rest on a further run, with no atom moved. All the others leave it out.", "The hull is built from a list of measured and predicted phases of these elements, in the same method. Most of those were relaxed by a learned potential and then loosely by DFT, which in a few left the potential's cell as it was.", "In our tests the cohesive energies of 22 transition metals missed by 0.4 eV per atom on average, and a compound carries its elements' errors in proportion.", "A label such as Cu1 counts that element's sites, in the structure's order.", "Our list of phases has no other structure of this formula, so none was compared.", "r²SCAN puts Cu's and Ag's filled d levels too high, so such a compound's gap is typically 0.6 to 1.1 eV too narrow, and can close."], "caution": "Some of these results are doubtful; see the notes after them.", "structure": {"cell": {"a": 19.892, "b": 3.933, "c": 6.988, "beta": 99.03}, "sites": [["Cu", "4i", 0.0505, 0, 0.1472], ["Cu", "4i", 0.288, 0, 0.5615], ["Zr", "4i", 0.3478, 0, 0.9567], ["Te", "4i", 0.0783, 0, 0.7971], ["Se", "4i", 0.2466, 0, 0.2193], ["Se", "4i", 0.4094, 0, 0.6621]], "relaxed_in": "r²SCAN", "before_relaxation": {"source": "a calculated one from the Open Quantum Materials Database", "space_group": "C2/m", "cell": {"a": 19.755, "b": 3.921, "c": 6.995, "beta": 97.15}, "sites": [["Cu", "4i", 0.0493, 0, 0.1544], ["Cu", "4i", 0.2905, 0, 0.556], ["Zr", "4i", 0.3479, 0, 0.9473], ["Te", "4i", 0.0817, 0, 0.8018], ["Se", "4i", 0.2463, 0, 0.2186], ["Se", "4i", 0.4133, 0, 0.649]]}}, "values": {"formation_energy_eV_per_atom": -0.772, "energy_above_hull_meV_per_atom": 54, "cohesive_energy_eV_per_atom": 4.24, "band_gap_eV": 0.15, "gap_is_direct": false, "least_direct_gap_eV": 0.42, "density_g_per_cm3": 6.2, "volume_Å3_per_atom": 22.5, "magnetic_order": "none", "formation_energy_with_spin_orbit_eV_per_atom": -0.768, "band_gap_with_spin_orbit_eV": 0.1, "least_direct_gap_with_spin_orbit_eV": 0.38, "dimensions_of_bonding": 3, "is_polar": false, "nearest_neighbours_Å": {"Cu–Se": 2.4, "Zr–Se": 2.55, "Cu–Te": 2.59}, "neighbours": {"Cu1": "2 Se at 2.44 Å, 2 Te at 2.59 and 2.65 Å, 1 Cu at 2.64 Å and 2 Zr at 2.99 Å [CuSe₂Te₂ tetrahedron, angles 99 to 120°]", "Cu2": "4 Se (1 at 2.40, 1 at 2.41 and 2 at 2.65 Å), 2 Cu at 2.55 Å and 1 Zr at 2.83 Å [CuSe₄ tetrahedron, uneven bonds, angles 96 to 120°]", "Zr": "4 Se (1 at 2.55, 2 at 2.86 and 1 at 2.93 Å), 3 Cu (1 at 2.83 and 2 at 2.99 Å) and 2 Te at 2.86 Å [ZrSe₄Te₂ octahedron, uneven bonds, angles 78 to 103°]", "Te": "2 Cu at 2.59 and 2.65 Å and 2 Zr at 2.86 Å", "Se1": "3 Cu (1 at 2.40 and 2 at 2.65 Å) and 3 Zr (2 at 2.86 and 1 at 2.93 Å)", "Se2": "3 Cu (1 at 2.41 and 2 at 2.44 Å) and 1 Zr at 2.55 Å"}, "shortest_distances_of_other_pairs_Å": {"Zr–Zr": 3.93}, "lowest_mixture_of_other_formulas": [{"formula": "ZrSe2", "space_group": "P-3m1", "share_of_atoms": 0.5, "formation_energy_eV_per_atom": -1.577, "structure_is_from": "the Materials Project"}, {"formula": "Cu7Te4", "space_group": "P-3m1", "share_of_atoms": 0.458, "formation_energy_eV_per_atom": -0.081, "structure_is_from": "OQMD"}, {"formula": "Cu", "share_of_atoms": 0.042}], "energy_above_that_mixture_meV_per_atom": 54}, "notes_on_the_results": {"notes": ["With a gap as narrow as this crystal's, r²SCAN can put the wrong valley lowest, as it does in Ge.", "Through its 2 Te and 2 Se, Cu1 shares edges with 1 Cu and 2 Zr, and corners with 4 Cu (Cu–Se–Cu 107 to 113°) and 2 Zr. Through its 4 Se, Cu2 shares a face with 1 Zr, edges with 2 Cu, and corners with 4 Cu (Cu–Se–Cu 96 to 113°) and 7 Zr. Through its 2 Te and 4 Se, Zr shares a face with 1 Cu, edges with 2 Cu and 4 Zr, and corners with 9 Cu.", "The formation energy is relative to fcc Cu, ω-Zr (lower in r²SCAN than its usual form), trigonal Te and trigonal Se.", "No moments survive from a start with parallel spins.", "The band gap is indirect, from Γ to the zone-boundary point k = (0, 0, 0.5). The least direct gap lies at the zone-boundary point k = (0, 0, 0.5). Here k is in the reciprocal axes of the conventional cell.", "Spin–orbit coupling changes the gap by at most a third, and on average narrows the direct gaps by under a third of the least one, so the bands are taken not to be inverted by it."]}, "run_times": {"relaxation_and_ground_state": ["The learned potential PET-MAD, first guess at the structure, which DFT may not use (12 atoms): 17 s on 4 vCPUs (AMD EPYC).", "r²SCAN single point, 6 runs (12 atoms): from 11 s (60 k-points, light settings) to 30 s (160 k-points) on 4 vCPUs (AMD EPYC), summing to 1.9 min.", "r²SCAN relaxation (12 atoms, 80 k-points, 6 steps): 18 s on 16 vCPUs (AMD EPYC).", "r²SCAN single point with band energies (12 atoms, 96 k-points, bands at 139 k-points): 17 s on 16 vCPUs (AMD EPYC).", "r²SCAN single point with band energies (12 atoms, 96 k-points, bands at 20 k-points): 25 s on 4 vCPUs (AMD EPYC).", "r²SCAN+SOC single point with band energies, 2 runs (12 atoms, 60 k-points): 16 s (bands at 11 k-points) and 19 s (with a search for the band edges over many further k-points) on 16 vCPUs.", "Together these used 29 vCPU-minutes."]}}